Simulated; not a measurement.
{"formula": "BaRhRuO6", "space_group": "P312", "property": "orbital make-up of the electronic states", "method": {"name": "r²SCAN, with Löwdin's projections of the states", "program": "our DFT code", "known_error": "In our tests on 61 crystals, our DFT code and VASP agreed within 0.05 eV on a centre and 1 point on a share nine times in ten, but another choice of orbitals often changes a share by 10 to 60% of itself, and typically moves a centre by 0.1 eV, or by 0.3 for an early metal's d and 0.7 for a metal's p."}, "notes": ["Our DFT code projects the states on free atoms' orbitals, made orthogonal by Löwdin's method, and our own script averages over energy, so counts and shares are approximate.", "A shell's centre is the mean energy of the middle 80% of its filled states, over all its element's atoms, and its marks are the means around their 10% and 90% points. Its count includes its share of the bonds, so a formally empty shell has one too.", "What a shell has below the lowest energy that is counted, as in the 2s bands of N, O and F, is left out, so its count can be short.", "Energies are from the valence-band top, and states are counted down to −12 eV, or −17 for Ba 5p. A shell may have gaps between its marks, so its centre is a mean and needn't be a level. Weight in a distant band can pull a mark far out, and the centre too.", "The shares of the highest filled and the lowest empty state are means over any states that are degenerate with them. Those within 0.3 eV can differ, since a flatter band nearby can outweigh that state.", "The rest of the states lies in shells that aren't named, such as most elements' outer s, or in no orbital, as between the atoms. Most metals' empty p shells aren't projected on, so their neighbours' counts and shares take in part of that weight.", "The empty d shell of Ba is projected on for the shares, and not for the counts.", "The d shell of Ba is wide enough to take in part of the neighbours' states, so its weight in the filled states can be too high.", "These states are calculated without spin–orbit coupling, which would split Ba 5p.", "The remaining notes are on the crystal's structure and ground state.", "The ground state leaves out spin–orbit coupling, which is strong on Rh and Ru, and can change or remove the moments, and with them the order and any gap.", "r²SCAN can choose the wrong magnetic order, or give one to a crystal that really has none."], "caution": "The crystal's structure or ground state is in some doubt; see the notes after the results.", "structure": {"cell": {"a": 5.246, "c": 5.595}, "sites": [["Ba", "1a", 0, 0, 0], ["Rh", "1d", "1/3", "2/3", 0.5], ["Ru", "1f", "2/3", "1/3", 0.5], ["O", "6l", 0.3936, 0.0052, 0.3091]], "relaxed_in": "r²SCAN", "starting_structure": "a calculated one from the Alexandria database"}, "values": {"filled_shells": {"Ba 5p": {"electrons_per_atom": 5.9, "centre_eV": -11.42, "lower_mark_eV": -11.5, "upper_mark_eV": -10.4}, "Rh 4d": {"electrons_per_atom": 6.8, "centre_eV": -3.84, "lower_mark_eV": -6.7, "upper_mark_eV": -0.6}, "Ru 4d": {"electrons_per_atom": 5.5, "centre_eV": -4.74, "lower_mark_eV": -6.8, "upper_mark_eV": -0.8}, "O 2p": {"electrons_per_atom": 4.9, "centre_eV": -3.68, "lower_mark_eV": -6.5, "upper_mark_eV": -1.3}}, "shares_within_0.3_eV_of_the_valence_band_top_percent": {"O 2p": 48, "Rh 4d": 31, "Ru 4d": 16, "Ba 5d": 2, "the rest": 3}, "shares_within_0.3_eV_of_the_conduction_band_bottom_percent": {"O 2p": 46, "Rh 4d": 40, "Ru 4d": 10, "Ba 5d": 2, "the rest": 2}, "shares_of_the_highest_filled_state_percent": {"O 2p": 57, "Ru 4d": 38, "Rh 4d": 1, "Ba 5d": 1, "the rest": 2}, "shares_of_the_lowest_empty_state_percent": {"Rh 4d": 51, "O 2p": 42, "Ru 4d": 4, "Ba 5d": 2, "the rest": 2}}, "ground_state": {"method": "r²SCAN", "program": "our DFT code", "energy_above_hull_meV_per_atom": 21, "magnetic_order": "antiferromagnetic"}, "notes_on_the_results": {"notes": ["The highest energy at which Ba 5p holds most of the states is −11.23 eV, and the next band begins 4.10 eV above that.", "The remaining notes are on the crystal's structure and ground state.", "Without a U, the gap in r²SCAN of a compound with moments on an open d shell can be several times too narrow."]}, "run_times": {"this_property": ["Our DFT code, r²SCAN single point with density of states, 2 runs (18 atoms, 147 k-points, 720-point k-mesh for the density of states, spin-polarised): 59 to 68 s each on 16 vCPUs (AMD EPYC).", "Of these, the runs added for the analysis of the shells (methods run: r²SCAN) used 18 vCPU-minutes.", "Of these, the runs added for the analysis of the band edges (methods run: r²SCAN) used 16 vCPU-minutes.", "A calculation may also rest on runs that weren't added for it."]}}